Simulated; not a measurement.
{"formula": "CrTeSe4", "space_group": "C2/m", "property": "band gap", "method": {"name": "HSE06, without phonons or spin–orbit coupling", "program": "dft", "known_error": "In our tests on 44 magnetic insulators of 3d metals, HSE06 missed the measured gap, mostly an edge of absorption, by 0.7 eV on average, and was usually too wide."}, "notes": ["Whether the gap is direct is judged in the zone of the magnetic cell, which is twice as large as the crystal's primitive cell and folds its bands.", "Spin–orbit coupling, which is left out, may narrow or close this gap.", "In our tests on 257 tellurides, it took 0.2 eV off the gap in the median, and up to 0.6.", "HSE06 can open a false gap in a magnetic chalcogenide, pnictide or intermetallic compound of V, Cr, Fe, Co or Ni that is really a metal, or make a real gap far too wide: in one of our tests three times the measured one.", "HSE06 with spin–orbit coupling isn't set up here for magnets.", "The remaining notes are on the crystal's structure and ground state.", "r²SCAN+rVV10 can give a metal moments that are too large, or that the real one lacks, and can choose the wrong order."], "caution": "The crystal's structure or ground state is in some doubt; see the notes after the results.", "structure": {"cell": {"a": 13.38, "b": 3.734, "c": 6.553, "beta": 117.47}, "sites": [["Cr", "2a", 0, 0, 0], ["Te", "2d", 0, 0.5, 0.5], ["Se", "4i", 0.1307, 0, 0.8179], ["Se", "4i", 0.38, 0, 0.7372]], "relaxed_in": "r²SCAN+rVV10", "starting_structure": "a calculated one from the Alexandria database"}, "values": {"band_gap_eV": 0.13, "gap_type": "indirect", "least_direct_gap_eV": 0.41, "band_gap_with_spin_orbit_eV": null}, "ground_state": {"method": "r²SCAN+rVV10", "program": "dft", "energy_above_hull_meV_per_atom": 19, "band_gap_eV": 0.0, "band_gap_with_spin_orbit_eV": 0.0, "magnetic_order": "antiferromagnetic", "kind_of_order_is_decided_in_this_method": false}, "notes_on_the_results": {"notes": ["The remaining notes are on the crystal's structure and ground state.", "Another structure of this formula, one from Alexandria in space group P2/m, lies 5 meV per atom below the crystal.", "The magnetic order is undecided, since the lowest states are too close to rank with confidence.", "The ground state's bands, in r²SCAN+rVV10, touch or overlap only slightly, and that functional can close a real gap."]}, "run_times": {"this_property": ["HSE06 single point with band energies, 2 runs (12 atoms, 56 k-points, spin-polarised): 62 s (bands at 7 k-points) and 65 s (bands at 8 k-points) on 16 vCPUs (AMD EPYC).", "HSE06 single point with band energies (12 atoms, 56 k-points, bands at 8 k-points, spin-polarised): 47 s on 32 vCPUs (AMD EPYC).", "PBEsol+U single point, 6 runs (12 atoms, 8 k-points, spin-polarised): 7 to 12 s each on 4 vCPUs (AMD EPYC), summing to 59 s.", "PBEsol+U search for the lowest filling of the orbitals (12 atoms, 8 k-points, spin-polarised, light settings): 10 s on 4 vCPUs (AMD EPYC).", "Together these used 64 vCPU-minutes."]}}